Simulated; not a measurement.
{"formula": "MgNb3Fe8", "space_group": "R3m", "property": "electric field gradients and quadrupole couplings", "method": {"name": "r²SCAN", "program": "dft", "known_error": "In our tests on 74 crystals, none a known magnet or with a U, 83 quadrupole couplings lay typically 10% from the measured ones, but small ones can be far off, and in four salts with nearly degenerate d orbitals Fe's Mössbauer splittings were mostly 1.6 to 3 times too large."}, "notes": ["The gradients are for atoms at rest. Vzz is the tensor's principal value of largest size. A coupling is the size of eQVzz/h, for the isotope's tabulated quadrupole moment Q (Stone, IAEA, INDC(NDS)-0833, 2021). A site's number counts its element's sites in the structure's order.", "The gradients are those of the magnetic state, whose order, uneven filling of the orbitals or slight distortion can give a site a gradient or an asymmetry that the structure's symmetry forbids. Where it makes a site's atoms differ, the largest is given. An NQR line leaves out the hyperfine field of that order, which would split it.", "The remaining notes are on the crystal's structure and ground state.", "r²SCAN puts the magnetic metals Cr, Fe and Co too low in energy beside many of their compounds, so one that has been made can seem unstable, most of all where that element is among its competing phases.", "r²SCAN can give a metal moments that are too large, or that the real one lacks, and can choose the wrong order."], "caution": "Some of these results are doubtful; see the notes after them.", "structure": {"cell": {"a": 4.865, "c": 23.888}, "sites": [["Mg", "3a", 0, 0, 0], ["Nb", "3a", 0, 0, 0.1243], ["Nb", "3a", 0, 0, 0.5], ["Nb", "3a", 0, 0, 0.626], ["Fe", "3a", 0, 0, 0.313], ["Fe", "3a", 0, 0, 0.8129], ["Fe", "9b", 0.1658, 0.8342, 0.3962], ["Fe", "9b", 0.1668, 0.8332, 0.896]], "relaxed_in": "r²SCAN", "starting_structure": "a calculated one from the Alexandria database"}, "values": {"sites": {"Mg": {"Vzz_1e21_V_per_m2": 0.08, "asymmetry": 0.0, "isotope": "25Mg", "quadrupole_coupling_size_MHz": 0.405, "highest_NQR_line_MHz": 0.122}, "Nb1": {"Vzz_1e21_V_per_m2": 3.01, "asymmetry": 0.0, "Vzz_axis": "along c (towards a neighbouring Mg)", "isotope": "93Nb", "quadrupole_coupling_size_MHz": 23.3, "highest_NQR_line_MHz": 3.88}, "Nb2": {"Vzz_1e21_V_per_m2": -0.37, "asymmetry": 0.0, "Vzz_axis": "along c (towards a neighbouring Nb)", "isotope": "93Nb", "quadrupole_coupling_size_MHz": 2.88, "highest_NQR_line_MHz": 0.479}, "Nb3": {"Vzz_1e21_V_per_m2": -2.23, "asymmetry": 0.0, "Vzz_axis": "along c (towards a neighbouring Nb)", "isotope": "93Nb", "quadrupole_coupling_size_MHz": 17.3, "highest_NQR_line_MHz": 2.88}, "Fe1": {"Vzz_1e21_V_per_m2": -6.71, "asymmetry": 0.0}, "Fe2": {"Vzz_1e21_V_per_m2": -4.8, "asymmetry": 0.0}, "Fe3": {"Vzz_1e21_V_per_m2": -6.25, "asymmetry": 0.14}, "Fe4": {"Vzz_1e21_V_per_m2": -5.25, "asymmetry": 0.24}}}, "ground_state": {"method": "r²SCAN", "program": "dft", "energy_above_hull_meV_per_atom": 23, "magnetic_order": "ferrimagnetic"}, "notes_on_the_results": {"notes": ["By Löwdin's projections, Nb1's d orbitals hold 4.44 electrons, and dxy + dx²−y² − (dxz + dyz)/2 − dz² is +0.03, with z along the axis of Vzz; Nb2's d orbitals hold 4.43 electrons, and dxy + dx²−y² − (dxz + dyz)/2 − dz² is +0.04, with z along the axis of Vzz; Nb3's d orbitals hold 4.50 electrons, and dxy + dx²−y² − (dxz + dyz)/2 − dz² is +0.01, with z along the axis of Vzz. These counts move charge from anions to cations, so they compare only between sites with like neighbours, and to about 0.03 electron. A positive imbalance makes Vzz more positive, but uneven p orbitals, which aren't counted, often outweigh it.", "At Mg, Fe1, Fe2, Fe3 and Fe4, a coarser mesh of k-points may change the gradient by up to a quarter, or by 0.04 × 10²¹ V/m² where it is small."]}, "run_times": {"this_property": ["r²SCAN single point with electric field gradients, 2 runs (12 atoms, spin-polarised): 55 s (500 k-points) and 86 s (1,323 k-points) on 16 vCPUs (AMD EPYC).", "r²SCAN single point (12 atoms, 500 k-points, spin-polarised): 67 s on 16 vCPUs (AMD EPYC).", "Together these used 55 vCPU-minutes."]}}